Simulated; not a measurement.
{"formula": "RbKTl2I4", "space_group": "P2/m", "property": "band gap", "method": {"name": "HSE06, without phonons or spin–orbit coupling, but for the values that name the coupling", "program": "dft", "known_error": "In our tests on ten halides of Tl or Pb, HSE06 without spin–orbit coupling missed the measured gap by 0.3 eV on average, either way."}, "notes": ["The change that spin–orbit coupling makes to the gap is from HSE06 made self-consistent with it.", "In our tests on five halides of Tl or Pb, HSE06's gap with the coupling was 0.4 to 1.0 eV narrower than the measured one.", "Coordinates of k are in the reciprocal axes of the conventional cell."], "structure": {"cell": {"a": 8.641, "b": 4.984, "c": 8.68, "beta": 109.34}, "sites": [["Rb", "1a", 0, 0, 0], ["K", "1e", 0.5, 0.5, 0], ["Tl", "1f", 0, 0.5, 0.5], ["Tl", "1g", 0.5, 0, 0.5], ["I", "2m", 0.254, 0, 0.7468], ["I", "2n", 0.2575, 0.5, 0.257]], "relaxed_in": "r²SCAN+rVV10", "starting_structure": "a calculated one from the Alexandria database"}, "values": {"band_gap_eV": 3.76, "gap_type": "direct", "valence_top_at": "zone-boundary point k = (0, 0, 0.5)", "conduction_bottom_at": "zone-boundary point k = (0, 0, 0.5)", "least_direct_gap_eV": 3.76, "band_gap_with_spin_orbit_eV": 3.38, "least_direct_gap_with_spin_orbit_eV": 3.38}, "ground_state": {"method": "r²SCAN+rVV10", "program": "dft", "energy_above_hull_meV_per_atom": 18, "band_gap_eV": 3.35, "band_gap_with_spin_orbit_eV": 2.97, "magnetic_order": "none"}, "run_times": {"this_property": ["HSE06 single point with band energies, 2 runs (8 atoms, bands at 1 k-point): 9 s (12 k-points) and 20 s (16 k-points) on 16 vCPUs (Intel Xeon).", "HSE06+SOC single point with band energies (8 atoms, 12 k-points, bands at 1 k-point): 83 s on 16 vCPUs (Intel Xeon).", "Together these used 30 vCPU-minutes."]}}